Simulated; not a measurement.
{"formula": "Ag2TeS", "space_group": "C2", "property": "orbital make-up of the electronic states", "method": {"name": "r²SCAN, with Löwdin's projections of the states", "program": "our DFT code", "known_error": "In our tests on 61 crystals, our DFT code and VASP agreed within 0.05 eV on a centre and 1 point on a share nine times in ten, but another choice of orbitals often changes a share by 10 to 60% of itself, and typically moves a centre by 0.1 eV, or by 0.3 for an early metal's d and 0.7 for a metal's p."}, "notes": ["Our DFT code projects the states on free atoms' orbitals, made orthogonal by Löwdin's method, and our own script averages over energy, so counts and shares are approximate.", "A shell's centre is the mean energy of the middle 80% of its filled states, over all its element's atoms, and its marks are the means around their 10% and 90% points. Its count includes its share of the bonds, so a formally empty shell has one too.", "Energies are from the Fermi level, and states are counted down to −12 eV, or −17 for Te 5s, Te 5p and S 3p. A shell may have gaps between its marks, so its centre is a mean and needn't be a level. Weight in a distant band can pull a mark far out, and the centre too.", "Densities of states are of both spins, and are converged to about 5%, except beside narrow peaks and in dips. Those at the Fermi level are averaged over about 0.1 eV, so beside a steep edge they take in its tail.", "The rest of the states lies in shells that aren't named, such as most elements' outer s, or in no orbital, as between the atoms. Most metals' empty p shells aren't projected on, so their neighbours' counts and shares take in part of that weight.", "These states are calculated without spin–orbit coupling, which would split Te 5p."], "structure": {"cell": {"a": 6.482, "b": 4.498, "c": 6.68, "beta": 106.65}, "sites": [["Ag", "4c", 0.2472, 0, 0.2754], ["Te", "2a", 0, 0.3921, 0], ["S", "2b", 0, 0.1455, 0.5]], "relaxed_in": "r²SCAN", "starting_structure": "a calculated one from the Alexandria database"}, "values": {"filled_shells": {"Ag 4d": {"electrons_per_atom": 9.7, "centre_eV": -4.44, "lower_mark_eV": -5.6, "upper_mark_eV": -3.0}, "Te 5s": {"electrons_per_atom": 1.9, "centre_eV": -11.56, "lower_mark_eV": -11.9, "upper_mark_eV": -7.6}, "Te 5p": {"electrons_per_atom": 4.4, "centre_eV": -2.99, "lower_mark_eV": -5.7, "upper_mark_eV": -0.8}, "S 3p": {"electrons_per_atom": 4.8, "centre_eV": -3.14, "lower_mark_eV": -5.8, "upper_mark_eV": -1.0}}, "states_at_the_fermi_level_per_eV_per_atom": 0.34, "mean_states_per_eV_per_atom_in_ranges_from_the_fermi_level": {"−1.5 to 0 eV": 0.47, "−0.3 to 0 eV": 0.35, "0 to 0.3 eV": 0.37, "0 to 1.5 eV": 0.33}, "shares_at_the_fermi_level_percent": {"Te 5p": 46, "S 3p": 28, "Ag 4d": 19, "Te 5s": 1, "the rest": 6}, "states_at_the_fermi_level_per_eV_per_atom_of_its_element": {"Ag 4d": 0.13, "Te 5s": 0.013, "Te 5p": 0.62, "S 3p": 0.38}}, "ground_state": {"method": "r²SCAN", "program": "our DFT code", "energy_above_hull_meV_per_atom": 58, "magnetic_order": "none"}, "notes_on_the_results": {"notes": ["Within 1.5 eV of the Fermi level the density of states, per eV and atom and averaged over about 0.1 eV, is highest (0.92) at −1.40 eV. Within 1.5 eV of the Fermi level it is lowest (0.000) at the upper end of that range."]}, "run_times": {"this_property": ["Our DFT code, r²SCAN single point with density of states (4 atoms, 600 k-points, 3,564-point k-mesh for the density of states): 36 s on 16 vCPUs (Intel Xeon)."]}}